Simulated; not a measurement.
{"formula": "C5H9N9O2S", "space_group": "P-1", "property": "electric field gradients and quadrupole couplings", "method": {"name": "r²SCAN+rVV10", "program": "dft", "known_error": "In our tests on 74 crystals, 83 quadrupole couplings of various elements lay typically 10% from the measured ones, and within 25% four times in five, though small ones can be far off."}, "notes": ["The gradients are for atoms at rest. Vzz is the tensor's principal value of largest size. A coupling is the size of eQVzz/h, for the isotope's tabulated quadrupole moment Q (Stone, IAEA, INDC(NDS)-0833, 2021). A site's number counts its element's sites in the structure's order.", "Our tests had no ²H, and no ¹⁴N in a molecule. Where water or a CH₃, NH₃ or NH₄ group turns, a measured coupling is an average, and can be far smaller.", "The remaining notes are on the crystal's structure and ground state.", "In a crystal of molecules, the gap in r²SCAN+rVV10 was typically 35 to 45% narrower than by G₀W₀ in our tests."], "values": {"sites": {"C1": {"Vzz_1e21_V_per_m2": -1.66, "asymmetry": 0.27}, "C2": {"Vzz_1e21_V_per_m2": -0.57, "asymmetry": 0.32}, "C3": {"Vzz_1e21_V_per_m2": -1.77, "asymmetry": 0.19}, "C4": {"Vzz_1e21_V_per_m2": 2.52, "asymmetry": 0.1}, "C5": {"Vzz_1e21_V_per_m2": 2.48, "asymmetry": 0.07}, "H1": {"Vzz_1e21_V_per_m2": 2.43, "asymmetry": 0.14, "isotope": "2H", "quadrupole_coupling_size_MHz": 0.168, "highest_NQR_line_MHz": 0.132}, "H2": {"Vzz_1e21_V_per_m2": 2.79, "asymmetry": 0.04, "isotope": "2H", "quadrupole_coupling_size_MHz": 0.193, "highest_NQR_line_MHz": 0.147}, "H3": {"Vzz_1e21_V_per_m2": 2.78, "asymmetry": 0.03, "isotope": "2H", "quadrupole_coupling_size_MHz": 0.192, "highest_NQR_line_MHz": 0.146}, "H4": {"Vzz_1e21_V_per_m2": 2.82, "asymmetry": 0.09, "isotope": "2H", "quadrupole_coupling_size_MHz": 0.195, "highest_NQR_line_MHz": 0.15}, "H5": {"Vzz_1e21_V_per_m2": 2.75, "asymmetry": 0.02, "isotope": "2H", "quadrupole_coupling_size_MHz": 0.19, "highest_NQR_line_MHz": 0.144}, "H6": {"Vzz_1e21_V_per_m2": 2.78, "asymmetry": 0.04, "isotope": "2H", "quadrupole_coupling_size_MHz": 0.192, "highest_NQR_line_MHz": 0.146}, "H7": {"Vzz_1e21_V_per_m2": 2.71, "asymmetry": 0.05, "isotope": "2H", "quadrupole_coupling_size_MHz": 0.187, "highest_NQR_line_MHz": 0.143}, "H8": {"Vzz_1e21_V_per_m2": 2.72, "asymmetry": 0.04, "isotope": "2H", "quadrupole_coupling_size_MHz": 0.188, "highest_NQR_line_MHz": 0.143}, "H9": {"Vzz_1e21_V_per_m2": 1.96, "asymmetry": 0.27, "isotope": "2H", "quadrupole_coupling_size_MHz": 0.136, "highest_NQR_line_MHz": 0.111}, "O1": {"Vzz_1e21_V_per_m2": 19.0, "asymmetry": 0.29, "isotope": "17O", "quadrupole_coupling_size_MHz": 11.8, "highest_NQR_line_MHz": 3.48}, "O2": {"Vzz_1e21_V_per_m2": 17.0, "asymmetry": 0.26, "isotope": "17O", "quadrupole_coupling_size_MHz": 10.5, "highest_NQR_line_MHz": 3.12}, "N1": {"Vzz_1e21_V_per_m2": 4.96, "asymmetry": 0.57, "Vzz_axis": "at 83° to the line to its nearest atom, an H", "isotope": "14N", "quadrupole_coupling_size_MHz": 2.45, "highest_NQR_line_MHz": 2.19}, "N2": {"Vzz_1e21_V_per_m2": -9.77, "asymmetry": 0.34, "Vzz_axis": "at 54° to its shortest bond (to N)", "isotope": "14N", "quadrupole_coupling_size_MHz": 4.83, "highest_NQR_line_MHz": 4.04}, "N3": {"Vzz_1e21_V_per_m2": -8.97, "asymmetry": 0.41, "Vzz_axis": "at 43° to its shortest bond (to C)", "isotope": "14N", "quadrupole_coupling_size_MHz": 4.43, "highest_NQR_line_MHz": 3.78}, "N4": {"Vzz_1e21_V_per_m2": -9.28, "asymmetry": 0.54, "Vzz_axis": "along c", "isotope": "14N", "quadrupole_coupling_size_MHz": 4.59, "highest_NQR_line_MHz": 4.05}, "N5": {"Vzz_1e21_V_per_m2": 4.87, "asymmetry": 0.79, "Vzz_axis": "at 81° to the line to its nearest atom, an H", "isotope": "14N", "quadrupole_coupling_size_MHz": 2.41, "highest_NQR_line_MHz": 2.28}, "N6": {"Vzz_1e21_V_per_m2": -12.0, "asymmetry": 0.28, "Vzz_axis": "at 40° to its shortest bond (to C)", "isotope": "14N", "quadrupole_coupling_size_MHz": 5.94, "highest_NQR_line_MHz": 4.88}, "N7": {"Vzz_1e21_V_per_m2": -9.05, "asymmetry": 0.63, "Vzz_axis": "at 46° to its shortest bond (to N)", "isotope": "14N", "quadrupole_coupling_size_MHz": 4.47, "highest_NQR_line_MHz": 4.06}, "N8": {"Vzz_1e21_V_per_m2": -9.12, "asymmetry": 0.35, "Vzz_axis": "at 43° to its shortest bond (to C)", "isotope": "14N", "quadrupole_coupling_size_MHz": 4.51, "highest_NQR_line_MHz": 3.77}, "N9": {"Vzz_1e21_V_per_m2": -9.02, "asymmetry": 0.46, "Vzz_axis": "at 55° to its shortest bond (to N)", "isotope": "14N", "quadrupole_coupling_size_MHz": 4.46, "highest_NQR_line_MHz": 3.86}, "S": {"Vzz_1e21_V_per_m2": -21.1, "asymmetry": 0.5, "isotope": "33S", "quadrupole_coupling_size_MHz": 35.4, "highest_NQR_line_MHz": 18.4}}}, "structure": {"cell": {"a": 4.359, "b": 10.285, "c": 12.067, "alpha": 67.63, "beta": 84.34, "gamma": 90.44}, "sites": [["C", "2i", 0.0239, 0.2321, 0.2715], ["C", "2i", 0.0645, 0.7235, 0.629], ["C", "2i", 0.0686, 0.2111, 0.4837], ["C", "2i", 0.3439, 0.8306, 0.1143], ["C", "2i", 0.3517, 0.5676, 0.1109], ["H", "2i", 0.1199, 0.6959, 0.3899], ["H", "2i", 0.0936, 0.8166, 0.1232], ["H", "2i", 0.1012, 0.5581, 0.13], ["H", "2i", 0.3638, 0.0746, 0.3323], ["H", "2i", 0.415, 0.9014, 0.1559], ["H", "2i", 0.419, 0.6239, 0.0148], ["H", "2i", 0.4379, 0.8685, 0.0197], ["H", "2i", 0.4547, 0.4655, 0.1434], ["H", "2i", 0.4858, 0.5058, 0.5993], ["O", "2i", 0.3441, 0.5854, 0.56], ["O", "2i", 0.3251, 0.6057, 0.316], ["N", "2i", 0.0243, 0.2374, 0.5851], ["N", "2i", 0.0571, 0.2158, 0.0997], ["N", "2i", 0.0877, 0.7181, 0.8347], ["N", "2i", 0.2017, 0.155, 0.6645], ["N", "2i", 0.2315, 0.1374, 0.2685], ["N", "2i", 0.2589, 0.6246, 0.6524], ["N", "2i", 0.2492, 0.1286, 0.1607], ["N", "2i", 0.273, 0.112, 0.5011], ["N", "2i", 0.3497, 0.0804, 0.6127], ["S", "2i", 0.4959, 0.3344, 0.8111]], "relaxed_in": "r²SCAN+rVV10", "starting_structure": "a measured one from the Crystallography Open Database"}, "ground_state": {"method": "r²SCAN+rVV10", "program": "dft", "energy_above_hull_meV_per_atom": 359, "magnetic_order": "none"}, "notes_on_the_results": {"notes": ["By Löwdin's projections, N2's p orbital along the axis of Vzz holds 1.49 electrons, and the two across it 1.05 each on average; N4's p orbital along the axis of Vzz holds 1.48 electrons, and the two across it 1.05 each on average; N6's p orbital along the axis of Vzz holds 1.55 electrons, and the two across it 1.01 each on average. These counts move charge from anions to cations, so they compare only between sites with like neighbours, and to about 0.03 electron. In our tests such counts followed large changes of a gradient, but not always those of about 10%."]}, "run_times": {"this_property": ["r²SCAN+rVV10 single point with electric field gradients (52 atoms, 84 k-points): 20 s on 16 vCPUs (AMD EPYC).", "r²SCAN+rVV10 single point (52 atoms, 84 k-points): 28 s on 16 vCPUs (AMD EPYC).", "Together these used 13 vCPU-minutes."]}}